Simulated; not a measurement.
{"formula": "AgAu2", "space_group": "Pnma", "property": "Bader charges", "method": {"name": "r²SCAN, with Bader's analysis of the density", "program": "our DFT code", "known_error": "In our tests on over 100 crystals, our DFT code's and VASP's mean charges of an element differed by 0.01 e in the median, and by about 0.3 e at most, in perchlorates, where our DFT code's match a calculation with all the electrons."}, "notes": ["A Bader charge is not an oxidation state: in a salt it's usually smaller, and in an alloy it also counts how the atoms share the space.", "Our own script averages the atoms' charges, and gives any maximum of the density on a bond between two like atoms of a non-metal or metalloid to those atoms.", "Electrons between the atoms, as in an electride, count as an atom's unless the density has a maximum there.", "The values leave out spin–orbit coupling."], "values": {"mean_charges_e": {"Ag": 0.26, "Au": -0.13}, "mean_basin_volumes_Å3": {"Ag": 15.4, "Au": 18.4}}, "structure": {"cell": {"a": 5.792, "b": 4.123, "c": 8.762}, "sites": [["Ag", "4c", 0.1249, 0.25, 0.0824], ["Au", "4c", 0.1248, 0.25, 0.4163], ["Au", "4c", 0.1267, 0.25, 0.7513]], "relaxed_in": "r²SCAN", "starting_structure": "a calculated one from the Alexandria database"}, "ground_state": {"method": "r²SCAN", "program": "our DFT code", "energy_above_hull_meV_per_atom": 1, "magnetic_order": "none"}, "run_times": {"this_property": ["Our DFT code, r²SCAN single point with Bader charges (12 atoms, 420 k-points): 34 s on 4 vCPUs (AMD EPYC)."]}}